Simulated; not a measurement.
{"formula": "Cu2HgGeS4", "space_group": "Pmn2_1", "property": "lattice thermal conductivity", "of": {"temperature_K": 600}, "method": {"name": "the phonons' Boltzmann equation with three-phonon, four-phonon and isotope scattering, and wave-like tunnelling between branches, on forces from r²SCAN", "program": "The DFT code, phono3py 4.13 and FourPhonon 1.3, with our own scripts for the force constants", "known_error": "In our tests near 300 K, some in PBEsol, crystals that were too anharmonic for this method or had imaginary modes came out at 0.3 to 4 times the measured value."}, "notes": ["The crystal is taken as perfectly ordered, and any mixing of its elements on one kind of site, as in a solid solution, would usually lower the conductivity, and greatly if their masses differ widely.", "Wavevectors q are in the reciprocal axes of the conventional cell.", "The values leave out spin–orbit coupling.", "The remaining notes are on the crystal's structure and ground state.", "r²SCAN puts Cu's and Ag's filled d levels too high, so such a compound's gap is typically 0.6 to 1.1 eV too narrow, and can close."], "caution": "Some of these results are doubtful; see the notes after them.", "structure": {"cell": {"a": 7.704, "b": 6.544, "c": 6.316}, "sites": [["Cu", "4b", 0.2495, 0.1698, 0], ["Hg", "2a", 0, 0.3448, 0.4947], ["Ge", "2a", 0, 0.6776, 0.0033], ["S", "2a", 0, 0.3432, 0.091], ["S", "2a", 0, 0.7088, 0.6479], ["S", "4b", 0.2297, 0.8446, 0.1382]], "relaxed_in": "r²SCAN", "starting_structure": "a calculated one from the Materials Project"}, "values": {"conductivity_W_per_m_K": null}, "ground_state": {"method": "r²SCAN", "program": "dft", "energy_above_hull_meV_per_atom": 1, "magnetic_order": "none"}, "notes_on_the_results": {"notes": ["The conductivity isn't settled, since in displacements as large as thermal motion's at 600 K the cubic forces are 32.5% of the harmonic ones, and we trust force constants of the lattice at rest only up to 30%. The fitted force constants give no imaginary phonon.", "Its phonons' widths are on average 8.2% of their frequencies, where we trust this perturbation theory only up to 8%. Without four-phonon scattering, whose calculated rates are unsure once they are so high, the mean width would be 5.4%. The solution itself came to 0.79 W/(m K), as a mean over directions. That and the figures below may be far off, and count as no values. In our tests, crystals that were too anharmonic mostly came out at 0.4 to 0.9 times their measured conductivities, but CuI at 4 times. The force constants were fitted to the forces in 86 randomly displaced supercells, with Born charges found by perturbation theory with r²SCAN.", "By direction, the solution came to 0.92 W/(m K) along a, 0.70 along b and 0.73 along c.", "The heat capacity is 2.03 MJ/(m³ K). In displacements as large as classical thermal motion's, the cubic forces are 32% of the harmonic ones. The strongest bonds set that figure, which says little of a loosely held atom. Over all the modes, most of which carry little heat, the phonons' widths are on average 8.2% of their frequencies, and would be 5.4% without four-phonon scattering. Four-phonon collisions make 34% of the scattering of those that carry the heat.", "Half of the heat is carried by phonons below 23 cm⁻¹, and nine tenths below 77, in a spectrum that reaches 391 and whose widest gap runs from 165 to 223. Half is carried by free paths of over 37 nm, in modes that hold 0.16% of the heat capacity. Half is carried by phonons that are faster than 1.9 km/s, and half by those that live longer than 18 ps. These medians follow whichever modes still carry the heat, so more scattering can raise them.", "By frequency, in steps of 20 cm⁻¹ from zero, the shares of the heat are 39, 40, 4, 8, 3 and 3%, with 3% above 120. By branch, counted from the lowest at each wavevector, the first 6 carry 33, 35, 8, 4, 0 and 0%, and the other 42 together 20%.", "These are the 8 modes with the largest shares of the heat on this mesh of 441 wavevectors, each with its number of equivalent wavevectors, its frequency, speed and lifetime, and their joint share: branch 2 at q = (0, 1/7, 0), ×2, 15 cm⁻¹, 2.0 km/s, 87 ps, 7.0%; branch 2 at q = (1/7, 0, 0), ×2, 13 cm⁻¹, 2.1 km/s, 87 ps, 6.4%; branch 1 at q = (0, 0, 1/9), ×2, 11 cm⁻¹, 1.8 km/s, 110 ps, 5.6%; branch 1 at q = (1/7, 0, 1/9), ×4, 17 cm⁻¹, 1.9 km/s, 45 ps, 4.9%; branch 1 at q = (1/7, 1/7, 0), ×4, 19 cm⁻¹, 1.9 km/s, 40 ps, 4.7%; branch 1 at q = (1/7, 0, 0), ×2, 13 cm⁻¹, 2.1 km/s, 57 ps, 4.2%; branch 2 at q = (1/7, 0, 1/9), ×4, 22 cm⁻¹, 2.3 km/s, 26 ps, 3.8%; branch 2 at q = (0, 1/7, 1/9), ×4, 24 cm⁻¹, 2.3 km/s, 21 ps, 3.5%. The modes nearest Γ also stand for the longer waves that the mesh misses, so their shares, and those of the lowest frequencies, depend on the mesh. The four-phonon rates are sampled at random, so the lifetime and share of a mode that is scattered mostly that way can be far off.", "It would be 55% higher without four-phonon scattering, the same with one isotope of each element, and the same by relaxation times, which treat every collision as resisting the flow. Tunnelling between modes gives 23% of it, or 0.18 W/(m K), which is left out of the shares of the heat above. Our own correction for the longest sound waves, which phono3py's mesh samples poorly, gives 18% of the conductivity. In grains of 100 nm, whose walls scatter every phonon, it is 0.58 W/(m K), or 73% as much. Of the heat in those grains, tunnelling aside, half is carried below 30 cm⁻¹ and nine tenths below 97, and the lowest three branches carry 64%. With the bulk crystal's tunnelling, the conductivity within such a grain is 0.69 W/(m K) along a, 0.49 along b and 0.55 along c. Tunnelling isn't calculated again for the mean values without four-phonon scattering, with one isotope of each element and in grains, but is held at 0.18 W/(m K).", "By the fitted force constants, the lowest optical mode at Γ is 33 cm⁻¹, moving the atoms mostly along a, with 86% of its kinetic energy on Hg; and the lowest mode of the waves that double the cell, at q = (0, 1/2, 0), is 31 cm⁻¹, moving the atoms mostly along a, with 78% of its kinetic energy on Hg and 10% on S. Under 40 cm⁻¹ the fit can be off by tens of cm⁻¹, and can hide a weak instability.", "At 600 K its phonons are strongly damped. Heat then also shifts their frequencies, which is left out, and can change the value by a third or more.", "A separate calculation of its harmonic spectrum, by frozen waves, found no imaginary mode at its own wavevectors."]}, "run_times": {"this_property": ["Drawing of randomly displaced supercells: 2 s on 4 vCPUs (AMD EPYC).", "r²SCAN single point, 90 runs: from 20 s (48 atoms, 18 k-points) to 2.2 min (80 atoms, 36 k-points) on 16 vCPUs (AMD EPYC), summing to 75 min.", "r²SCAN DFPT permittivity and Born charges with their ground state (16 atoms, 120 k-points, further k-points of its own for the field's response): 2.3 min on 16 vCPUs (AMD EPYC).", "phono3py and FourPhonon, phonon Boltzmann transport with three-phonon scattering and randomly sampled four-phonon processes, after a fit of force constants to given forces (16 atoms, 441 three-phonon q-points): 3.4 min on 16 vCPUs (Intel Xeon).", "Together these used 21 vCPU-hours."]}}